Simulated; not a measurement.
{"formula": "Co3Ni", "space_group": "Pm-3m", "property": "surface energy and work function", "of": {"face": "(1 1 1)", "termination": "Co3Ni, with Co3Ni at 2.02 Å beneath it as cut"}, "method": {"name": "r²SCAN on a slab", "program": "dft", "known_error": "In our r²SCAN tests on four faces of Fe and Ni, work functions were 0.25 to 1.0 eV too low, and Fe's mean surface energy matched measurement; other magnets' are untested."}, "notes": ["The slab was started in the crystal's magnetic order, and no other was tried at the face.", "The surface stress is rough: in our test on one face of a metal, it went from 0.8 to 1.9 N/m with the mesh and the thickness.", "The moments are sizes, for each element's outermost atoms, however deep those lie. Each is within a sphere whose radius is about 0.4 of its atom's shortest bond, so a change in that bond at the face changes the value by that alone.", "The cut breaks 28.3 Co–Co (2.47 Å) and 28.3 Co–Ni (2.47 Å) bonds per nm², for the two new faces together.", "The slab is bare and stoichiometric. A learned potential (PET-OMat) chose its cut and starting positions, from which r²SCAN relaxed it. A reconstruction may have been missed, and no other thickness was tried.", "The remaining notes are on the crystal's structure and ground state.", "r²SCAN puts the magnetic metals Cr, Fe and Co too low in energy beside many of their compounds, so one that has been made can seem unstable, most of all where that element is among its competing phases.", "r²SCAN can give a metal moments that are too large, or that the real one lacks, and can choose the wrong order."], "caution": "The crystal's structure or ground state is in some doubt; see the notes after the results.", "structure": {"cell": {"a": 3.498}, "sites": [["Co", "3c", 0, 0.5, 0.5], ["Ni", "1a", 0, 0, 0]], "relaxed_in": "r²SCAN", "starting_structure": "a calculated one from the Materials Project", "slab": {"atoms": 24, "thickness_A": 12.1, "surface_cell": {"a": 4.95, "b": 4.95, "gamma": 60.0}}}, "values": {"surface_energy_J_per_m2": 2.31, "work_function_eV": 4.98, "tensile_surface_stress_averaged_over_directions_N_per_m": 2.2, "outer_atoms_move_out_from_slab_middle_A": {"Co": -0.07, "Ni": 0.01}, "moment_within_spheres_of_topmost_atoms_μB": {"Co": 2.03, "Ni": 0.79}, "their_moment_within_spheres_in_the_crystal_μB": {"Co": 1.99, "Ni": 0.7}}, "ground_state": {"method": "r²SCAN", "program": "dft", "energy_above_hull_meV_per_atom": 14, "magnetic_order": "ferromagnetic"}, "notes_on_the_results": {"notes": ["The remaining notes are on the crystal's structure and ground state.", "The crystal lies 14 meV per atom above another structure of this formula, one from the Materials Project in space group P6_3/mmc."]}, "run_times": {"this_property": ["The learned potential PET-OMat, first guess at the structure, which DFT may not use (4 atoms): 13 s on 4 vCPUs (AMD EPYC).", "The learned potential PET-OMat, screening and relaxations of candidate slabs, 3 runs (at most 96 atoms): from 22 s (1 face) to 72 s (8 faces) on 16 vCPUs, summing to 2.0 min.", "r²SCAN relaxation in a fixed cell, 4 runs (spin-polarised, cell with vacuum, 4 steps): from 21 s (12 atoms, 121 k-points) to 86 s (40 atoms, 48 k-points) on 16 vCPUs (AMD EPYC), summing to 3.1 min.", "r²SCAN single point, 5 runs (spin-polarised): from 32 s (12 atoms, 256 k-points, cell with vacuum) to 1.9 min (40 atoms, 88 k-points, cell with vacuum) on 16 vCPUs (AMD EPYC), summing to 4.4 min.", "r²SCAN single point, 3 runs (4 atoms, spin-polarised): from 24 s (3,993 k-points) to 69 s (4,752 k-points) on 4 vCPUs (AMD EPYC), summing to 2.0 min.", "Together these used 2.7 vCPU-hours.", "These runs were for 4 cuts of its faces together."]}}